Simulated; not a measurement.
{"formula": "MgCu2", "space_group": "Fd-3m", "property": "relaxed structure and ground state", "method": {"name": "BLYP", "program": "dft", "in_general": "The crystal is relaxed with density functional theory in a plane-wave PAW code, using BLYP, a GGA functional, with spin. DFT starts from a learned potential's guess (PET-MAD or PET-OMat) where that lies near the starting structure, and from the starting structure too where the guess goes far. A few collinear magnetic orders are tried wherever a moment survives, and the relaxation keeps the starting symmetry unless such an order lowers it. All this is at 0 K, for perfectly ordered crystals, without zero-point energy, spin–orbit coupling, a Hubbard U or long-range dispersion forces."}, "values": {"volume_Å3_per_atom": 15.12, "density_g_per_cm3": 5.54, "formation_energy_eV_per_atom": -0.201, "band_gap_eV": 0.0, "magnetic_order": "none"}, "structure": {"origin_choice": 2, "cell": {"a": 7.132}, "sites": [["Mg", "8a", 0.125, 0.125, 0.125], ["Cu", "16d", 0.5, 0.5, 0.5]], "relaxed_in": "BLYP", "starting_structure": "a measured one from the Crystallography Open Database", "before_relaxation": {"space_group": "Fd-3m", "origin_choice": 2, "cell": {"a": 7.021}, "sites": [["Mg", "8a", 0.125, 0.125, 0.125], ["Cu", "16d", 0.5, 0.5, 0.5]]}}, "measured": ["Measured at an unlisted temperature: a = 7.021 Å (Zeitschrift für Metallkunde 43, 396, 1952; COD 1524810). The relaxed volume is 4.8% larger."], "notes_on_the_results": {"notes": ["Relaxed MgCu₂: space group Fd-3m, 6 atoms in the primitive cell, 15.12 Å³ per atom, 5.54 g/cm³", "Neighbours: Mg has 12 Cu at 2.96 Å and 4 Mg at 3.09 Å. Cu has 6 Cu at 2.52 Å and 6 Mg at 2.96 Å [icosahedron].", "Formation energy: −0.201 eV per atom, from hcp Mg (space group P6_3/mmc) and fcc Cu (space group Fm-3m).", "Magnetism: no moments. No lower state came from starting with parallel spins.", "Band gap (BLYP): none, so it is a metal. The density of states at the Fermi level, averaged over about 0.1 eV, is 0.39 per eV per atom."]}, "run_times": {"this_calculation": ["BLYP single point, 5 runs (6 atoms): from 3 s (7×7×7 k-mesh, light settings) to 7 s (7×7×7 k-mesh, spin-polarised, light settings) on 4 vCPUs (AMD EPYC), summing to 28 s.", "BLYP relaxation (6 atoms, 432 k-points, 5 steps): 15 s on 4 vCPUs (AMD EPYC).", "BLYP single point with band energies (6 atoms, 8×8×8 k-mesh, bands at 96 k-points): 10 s on 4 vCPUs (AMD EPYC).", "Together these used 3.5 vCPU-minutes."]}}